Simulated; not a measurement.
{"formula": "CaAu10Al2", "space_group": "Fmmm", "property": "electric field gradients and quadrupole couplings", "method": {"name": "r²SCAN", "program": "dft", "known_error": "These runs use's own PAW data, which differ from the ground state's."}, "notes": ["The gradients are for atoms at rest. Vzz is the tensor's principal value of largest size. A coupling is the size of eQVzz/h, for the isotope's tabulated quadrupole moment Q (Stone, IAEA, INDC(NDS)-0833, 2021). A site's number counts its element's sites in the structure's order.", "Spin–orbit coupling is left out, which can move the gradients at and beside Au. In our tests it moved some heavy elements' by next to nothing, and Bi's in Bi₂Se₃ by over half."], "caution": "Some of these results are doubtful; see the notes after them.", "structure": {"cell": {"a": 5.581, "b": 12.331, "c": 14.196}, "sites": [["Ca", "4a", 0, 0, 0], ["Au", "8e", 0.25, 0.25, 0], ["Au", "16m", 0, 0.1147, 0.3735], ["Au", "16m", 0, 0.154, 0.1644], ["Al", "8d", 0.25, 0, 0.25]], "relaxed_in": "r²SCAN", "starting_structure": "a calculated one from the Alexandria database"}, "values": {"sites": {"Ca": {"Vzz_1e21_V_per_m2": 2.64, "asymmetry": 0.0, "isotope": "43Ca", "quadrupole_coupling_size_MHz": 2.6, "highest_NQR_line_MHz": 0.557}, "Au1": {"Vzz_1e21_V_per_m2": 17.9, "asymmetry": 0.66, "Vzz_axis": "at 72° to its shortest bond (to Au)", "isotope": "197Au", "quadrupole_coupling_size_MHz": 237, "highest_NQR_line_MHz": 127}, "Au2": {"Vzz_1e21_V_per_m2": 13.0, "asymmetry": 0.87, "Vzz_axis": "at 73° to its shortest bond (to Al)", "isotope": "197Au", "quadrupole_coupling_size_MHz": 171, "highest_NQR_line_MHz": 96.0}, "Au3": {"Vzz_1e21_V_per_m2": 18.2, "asymmetry": 0.28, "Vzz_axis": "at 80° to its shortest bond (to Al)", "isotope": "197Au", "quadrupole_coupling_size_MHz": 240, "highest_NQR_line_MHz": 122}, "Al": {"Vzz_1e21_V_per_m2": 0.73, "asymmetry": 0.41, "isotope": "27Al", "quadrupole_coupling_size_MHz": 2.6, "highest_NQR_line_MHz": 0.758}}}, "ground_state": {"method": "r²SCAN", "program": "dft", "energy_above_hull_meV_per_atom": 11, "magnetic_order": "none"}, "notes_on_the_results": {"notes": ["By Löwdin's projections in the DFT code, Au1's d orbitals hold 9.74 electrons, and dxy + dx²−y² − (dxz + dyz)/2 − dz² is −0.02, with z along the axis of Vzz; Au2's d orbitals hold 9.71 electrons, and dxy + dx²−y² − (dxz + dyz)/2 − dz² is −0.07, with z along the axis of Vzz; Au3's d orbitals hold 9.72 electrons, and dxy + dx²−y² − (dxz + dyz)/2 − dz² is −0.05, with z along the axis of Vzz. These counts move charge from anions to cations, so they compare only between sites with like neighbours, and to about 0.03 electron. A positive imbalance makes Vzz more positive, but uneven p orbitals, which aren't counted, often outweigh it.", "The gradient at Au1, Au2 and Au3 is less sure than the known error says. Those of linear gold(I) were 11 to 38% too small, and those of square-planar gold(III) up to 1.9 mm/s off, most of all where the measured one is near zero.", "At Ca and Al, a coarser mesh of k-points may change the gradient by up to a quarter, or by 0.04 × 10²¹ V/m² where it is small.", "Where the asymmetry is near 1, Vzz's sign and axis say little."]}, "run_times": {"this_property": ["r²SCAN single point with electric field gradients (13 atoms, 864 k-points): 2.8 min on 4 vCPUs (Intel Xeon).", "r²SCAN single point with electric field gradients on a coarser k-mesh as a check (13 atoms, 384 k-points): 78 s on 4 vCPUs (Intel Xeon).", "r²SCAN single point (13 atoms, 384 k-points): 21 s on 16 vCPUs (AMD EPYC).", "Together these used 22 vCPU-minutes."]}}